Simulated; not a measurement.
{"formula": "Y2CoPdO6", "space_group": "P2_1/c", "property": "dielectric response", "method": {"name": "r²SCAN+U (U = 2.3 eV on Co) finite displacements for the vibrations and the Born charges, by forces and Berry phases, and HSE06 perturbation theory for the electronic permittivity, at 0 K, in its magnetic order and averaged over that order's domains", "program": "dft", "known_error": "In our tests of this method on magnetic insulators in which HSE06 gave a value, most of them with a U, the electronic permittivity was typically 5% from the measured one (12 crystals, whose mean errors reached 10%), and the static one typically 7% (15, many measured at room temperature, whose mean errors reached 21%)."}, "notes": ["Perturbation theory here doesn't take r²SCAN with spin, so the electronic permittivity is HSE06's, on the same structure.", "The indices and the reflectance, at normal incidence, hold well below the gap and above the vibrations, and the polarisability is by Clausius and Mossotti's relation. A single permittivity is a mean over directions, and the single index and the reflectance follow from the mean electronic permittivity. The principal indices are listed lowest first, and the birefringence is their spread.", "Tensors have x along a and y in the plane of a and b, and a Born tensor is that of the atom at its site's listed position, with a row for each direction of the field. An element's sites are numbered in the structure's order.", "The listed frequencies are harmonic, at Γ and transverse, with each degenerate set given once. Stability away from Γ wasn't calculated.", "The remaining notes are on the crystal's structure and ground state.", "In our tests on oxides, the gap in r²SCAN with a U missed measured ones by 0.5 eV on average, and was about as often too wide as too narrow.", "r²SCAN+U can choose the wrong magnetic order, or give one to a crystal that really has none."], "values": {"static_permittivity": 16.3, "electronic_permittivity": 6.27, "ionic_permittivity": 10.0, "refractive_index": 2.5, "principal_refractive_indices": [2.47, 2.493, 2.55], "birefringence": 0.079, "reflectance_below_the_gap": 0.184, "electronic_polarisability_Å3_per_formula_unit": 17.4, "static_permittivity_tensor": [[16.4, 0, -0.3], [0, 15.1, 0], [-0.3, 0, 17.4]], "electronic_permittivity_tensor": [[6.11, 0, 0.03], [0, 6.5, 0], [0.03, 0, 6.2]], "born_charges_e": [{"site": "Y", "mean": 3.92, "tensor": [[4.02, 0.2, 0.32], [0.34, 4.06, 0.11], [-0.19, 0.6, 3.69]]}, {"site": "Co", "mean": 2.21, "tensor": [[1.97, 0.22, -0.27], [-0.25, 2.51, 0.3], [0.38, 0.42, 2.14]]}, {"site": "Pd", "mean": 2.69, "tensor": [[2.57, 0.38, 0.38], [-0.23, 2.81, -0.13], [-0.54, -0.25, 2.7]]}, {"site": "O1", "mean": -2.1, "tensor": [[-2.42, 0.38, -0.21], [0.54, -2.12, 0.24], [-0.11, -0.06, -1.75]]}, {"site": "O2", "mean": -2.17, "tensor": [[-1.87, -0.67, -0.44], [-0.3, -2.95, -0.58], [-0.2, -0.27, -1.7]]}, {"site": "O3", "mean": -2.11, "tensor": [[-2.01, 0.34, 0.27], [0.38, -1.66, 0.19], [0.58, 0.2, -2.65]]}], "infrared_active_frequencies_cm-1": [88, 134, 147, 157, 162, 175, 182, 182, 209, 230, 240, 246, 250, 263, 280, 287, 308, 318, 324, 395, 407, 432, 454, 477, 477, 497, 522, 542, 549, 566, 568, 577, 591], "permittivity_that_each_adds": [0.0, 0.11, 0.83, 0.01, 0.0, 1.7, 1.79, 0.09, 0.67, 0.14, 0.51, 0.32, 0.05, 0.4, 0.01, 0.24, 0.12, 0.03, 0.13, 0.43, 0.02, 0.05, 0.3, 0.58, 0.1, 0.15, 0.0, 0.01, 0.47, 0.4, 0.0, 0.3, 0.05], "other_optical_frequencies_cm-1": [131, 141, 143, 154, 174, 218, 261, 267, 277, 310, 326, 327, 397, 406, 435, 449, 452, 501, 523, 539, 539, 557, 565, 570], "highest_polar_longitudinal_frequency_cm-1": 655}, "structure": {"cell": {"a": 5.271, "b": 5.704, "c": 9.243, "beta": 124.73}, "sites": [["Y", "4e", 0.2263, 0.0761, 0.7499], ["Co", "2a", 0, 0, 0], ["Pd", "2d", 0.5, 0, 0.5], ["O", "4e", 0.1296, 0.1893, 0.4418], ["O", "4e", 0.2563, 0.6976, 0.4392], ["O", "4e", 0.3711, 0.0459, 0.251]], "relaxed_in": "r²SCAN+U (U = 2.3 eV on Co)", "starting_structure": "a calculated one from the Alexandria database"}, "ground_state": {"method": "r²SCAN+U", "program": "dft", "energy_above_hull_meV_per_atom": 21, "magnetic_order": "antiferromagnetic"}, "notes_on_the_results": {"notes": ["Of the 10.0 that the ions add to the mean permittivity, 1.79 comes from the vibration at 182 cm⁻¹ (kinetic energy 54% Y, 17% Pd, 15% O and 13% Co), 1.70 from that at 175 cm⁻¹ (53% Y, 22% Pd, 13% O and 11% Co) and 0.83 from that at 147 cm⁻¹ (43% Pd, 29% O and 27% Y). The lowest vibration that adds 0.1 or more is at 134 cm⁻¹ (63% Y and 24% Co), and adds 0.11. The polar vibrations' mean frequency, weighted by what each adds and taken over inverse squares, is 217 cm⁻¹.", "The lowest optical vibration's kinetic energy is 55% Y, 23% O and 18% Pd, and the highest one's 84% O and 15% Pd.", "The structure's symmetry forbids piezoelectricity.", "For comparison, the crystal was relaxed again and calculated wholly in PBEsol, with a U of 3.32 eV on Co. Its volume there is 1.8% smaller. Its gap on the k-mesh is then 1.41 eV. That gives a mean electronic permittivity of 8.61 and a static one of 18.7, with the lowest vibration at 86 cm⁻¹. That relaxation, and any run in PBEsol with phonons or Berry phases, count in this record's times, but not in its values."]}, "run_times": {"this_property": ["r²SCAN+U finite-difference Γ-point phonons with their ground state (40 atoms, 36 k-points, spin-polarised): 84 min on 16 vCPUs (AMD EPYC).", "r²SCAN+U single point with Berry-phase polarisation, 61 runs (40 atoms, 60 k-points, spin-polarised): 55 s to 2.8 min each on 16 vCPUs, summing to 1.7 h.", "HSE06 single point (40 atoms, 12 k-points, spin-polarised): 22 min on 16 vCPUs (AMD EPYC).", "HSE06 DFPT permittivity and Born charges with their ground state (40 atoms, 12 k-points, further k-points of its own for the field's response, spin-polarised): 16 min on 32 vCPUs (AMD EPYC).", "PBEsol+U single point, 3 runs (40 atoms, spin-polarised): from 22 s (24 k-points) to 75 s (90 k-points) on 16 vCPUs (AMD EPYC), summing to 2.1 min.", "PBEsol+U search for the lowest filling of the orbitals (40 atoms, 8 k-points, spin-polarised, light settings): 3.7 min on 16 vCPUs (AMD EPYC).", "PBEsol+U relaxation (40 atoms, 24 k-points, spin-polarised, 7 steps): 72 s on 16 vCPUs (Intel Xeon).", "PBEsol+U single point with band energies, 2 runs (40 atoms, 90 k-points, spin-polarised): 77 s (bands at 29 k-points) and 1.7 min (bands at 73 k-points) on 16 vCPUs (AMD EPYC).", "PBEsol+U DFPT Γ-point phonons, permittivity and Born charges with their ground state (40 atoms, 48 k-points, 192-point k-mesh for the field's response in a reduced basis, spin-polarised): 4.0 h on 32 vCPUs (AMD EPYC).", "Together these used 194 vCPU-hours."]}}